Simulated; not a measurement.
{"film": "amorphous InGaZnO₄ (cooled at 270 K/ps)", "defect": "one added H", "series": "Added H atoms in amorphous InGaZnO₄ (cooled at 270 K/ps), from site to site", "method": "Plane-wave PAW DFT in our DFT code, at the one k-point (¼, ¼, ¼) and at the film's own fixed lattice. r²SCAN found the structures, with the middle of a smooth cutoff at 330 eV in the searches and then at 540 eV. HSE06, DD-PBE0 and HISS are single points at those structures, at 510 eV. DD-PBE0 has 1/ε∞ = 0.279 of exact exchange, by the film's calculated ε∞, and HISS is a double range-separated hybrid. An even number of electrons was relaxed without spin, and then tested for a lower magnetic state in r²SCAN, but in the hybrids only at saddles with a narrow gap. \"HSE06, relaxed\" is no single point, but has each structure converged again in HSE06. At each charge DFT relaxed starting structures about the site, and for a full shell that stayed there a learned potential proposed more. The lowest form at the site was taken, which needn't be the lowest in the cell. Where hops were searched, it then settled, step by step, into any lower minimum that it reaches with its electrons kept, either over less than 0.2 eV or, if that minimum is no hop away, by a way no higher than its lowest hop. Values are for the settled form unless they say otherwise. H was searched throughout one sphere, of radius 3.5 Å about an O, so its forms lie at different places. At +1 it's a hydroxyl. At −1 it was searched as H⁻ on metal, and separately as a hydroxyl beside two electrons that metals trap within 4.2 Å of the H, and a level takes the lower of those in each method unless it says otherwise. That second search mostly began by drawing two metals together as the O between them made way. It had no learned potential, hops or settling, so how fast its form arises is unknown, and charge 0 wasn't started from it. A hop moves an O or H by over 1.5 Å to another site, or changes what an H is bonded to. It keeps any trapped electrons at every minimum and saddle on its way, and in r²SCAN has a barrier back of at least 0.15 eV. Its barrier is r²SCAN's highest saddle over the start, with no zero-point energy or correction for images. Where it has several, those within 0.1 eV of that one were tested too, and some lower ones, as where its prefactor is large. Its rate adds the waiting time over any of them that lengthens the wait by a quarter or more in some method. An untested one may still be the slowest. A rate is along that one way, and counts no time in any minimum but the start. A hop's end may fall further. A single hop may be undone, so these aren't the activation energies of diffusion. Climbing-image nudged elastic bands (NEBs) ran towards the likeliest neighbouring minima. A saddle was sought at each hump, and any that converged was relaxed down both sides, until saddles, or NEBs with no hump, joined the two ends, or a few rounds had run. The lowest hops found are given, with each sort of end in turn. Rates are from harmonic transition-state theory with quantum modes and no thermal expansion, times Skodje and Truhlar's tunnelling factor for a parabolic barrier. A prefactor is one saddle's rate divided by exp(−barrier/kT), so it includes the zero-point energy, which the barrier leaves out. Every method's rate has r²SCAN's prefactor, in which any other mode within 15 cm⁻¹ of zero counts as 15. The modes are the whole cell's, at the lower cutoff. Structures and charges are r²SCAN's. In, Ga and Zn count as bonded to O within 2.65, 2.35 and 2.5 Å, and to H within 2.45, 2.2 and 2.25. A bond to O is broken or made if it passes that by 0.15 Å on both sides. Coordinates are in Å from the O, the vacant site, the H or the middle of two H.", "film's_making": "The film is modelled by 8 cubic, periodic and stoichiometric cells of 168 atoms, with no surface and no hydrogen of their own. A learned potential cooled each from a melt, at 270 K/ps from 1,900 to 700 K, at no pressure. r²SCAN relaxed the cells to zero pressure, though a cube keeps a shear stress of about 1 GPa, and aged them: it put a vacancy (neutral, and +2) or a proton at each O, or a hydride beside each metal atom, relaxed, undid that and relaxed again, and kept any form that was over 0.04 eV lower with no O–O or metal–metal bond. A wider search can still find lower ones. A sputtered or ALD film isn't made so, and its structure may differ.", "known_errors": "At 34 sites r²SCAN's search was repeated with twice the effort and another seed. Of their 50 lowest barriers, 37 stayed within 0.05 eV. The rest moved by a median of 24%, and three several-fold, mostly as the defect began in another form. At the full cutoff and with opposite finite differences, 12 hops' r²SCAN prefactors moved by 0.08 of a decade (root mean square; 20%), but the harmonic approximation itself wasn't tested. Converged again in cells eight times as large, in r²SCAN at the lower cutoff, 61 barriers moved by 0.10 eV (root mean square; 12% of their mean), and most where the defect rearranges the film widely. Nine more had saddles whose filled level lay over r²SCAN's conduction edge or within 0.3 eV of it, and at least four of those ionised. Even with their electrons kept at the defect, the nine fell by 25% on average (17% in HSE06 at those structures), and two by over 75%. At the same structures, 31 r²SCAN barriers differed in VASP by 0.05 eV (root mean square; 6%). Against the RPA at the same structures, 36 barriers of defects with H were on average 12% lower in r²SCAN, and 7 to 8% in HSE06 and DD-PBE0, while HISS's scattered by 12%. For 24 of bare vacancies, the root mean square difference was 5% in HSE06 and DD-PBE0, 10% in r²SCAN and 14% in HISS. ", "lab_check": "We found no measurement of single hops in a film, or of H⁻'s, so only H⁺'s long-range diffusion was tested. For H⁺ in crystalline In₂O₃, HSE06's diffusivity at 450 °C was 6 times the measured one, within our bar of 30 times, but its activation energy was 44% (0.21 eV) too high, which misses our bar of 25%. In amorphous InGaZnO₄, HSE06's diffusivity (a geometric mean of eight cells) was off from four measured ones by a factor of 12 (from the logarithms' root mean square), within the bar of 30, being about 12 times too low at 100 °C and 19 times too high at 400. Its activation energy was 54% (0.44 eV) over the slope through those four, which misses the bar of 25%, and the other methods' were 46 to 68% over. The search was widened after the first comparison, in which HSE06 had a factor of 14 and 61%. The four are from one study, by way of a later paper's figure, of films rich in H whose ratio we took to be 1:1:1, and don't lie on one line: deuterium's slope up to 200 °C is 0.89 eV, and H's from 300 °C is 1.29. In crystalline ZnO, where we set no bar as measured slopes disagree, HSE06's diffusivity at 300 °C was about 85 times two measured ones, which traps may lower. Models of films' anneals and transistors' drift that were built on like calculations have missed their tests against measurements.", "cell": {"atoms": "In24 Ga24 Zn24 O96", "side_Å": 12.96, "film's_density_g/cm³": 5.75}, "site": "cell 8, site 107, an O that was chosen at random, apart from its cell's others", "charges": [{"charge": "+1", "start": {"hydrogen_is": "a hydroxyl", "hydrogen": [{"nearest_O_Å": 0.982, "next_O_Å": 1.71, "between_those_O_Å": 2.65, "nearest_O's_metals": "Ga at 1.85 Å (4 O), Ga at 1.99 Å (5 O)", "Bader_charge_e": 0.62}]}, "search": "16 relaxations at neighbouring places, 41 NEBs and 54 saddles", "hops": [{"hop": "the proton moves to another O", "saddles_on_the_way": 2, "H_moves_Å": [1.04], "film's_change": {"furthest_move": "Zn by 1.76 Å", "move_over_0.5_Å": "1 Zn", "bonds_broken": "3 Zn–O", "bonds_made": "3 Zn–O"}, "saddle": {"its_unstable_mode_moves_most": "H", "hydrogen": [{"nearest_O_Å": 1.214, "next_O_Å": 1.22, "between_those_O_Å": 2.43, "nearest_O's_metals": "Ga at 1.87 Å (4 O), Zn at 2.10 Å (4 O), Ga at 2.14 Å (5 O)", "Bader_charge_e": 0.62}], "atoms_within_3.5_Å_of_the_moving_H_xyz": "H 0.00 0.00 0.00; O -0.22 -1.12 -0.40; O 0.25 1.08 0.50; Zn -0.38 0.17 2.23; Zn -2.17 -0.37 -0.62; Ga 1.48 -1.59 -1.04; Zn 1.94 1.54 -0.56; O -2.01 -0.90 1.32; O 1.85 0.05 -1.88; Ga -1.19 -2.60 0.80; Ga -0.32 2.75 1.27; O -1.31 1.82 2.49; O -0.68 1.61 -2.96; O 2.85 -1.96 0.14", "imaginary_wavenumber_cm⁻¹": 752}, "end": {"hydrogen_is": "a hydroxyl", "hydrogen": [{"nearest_O_Å": 0.975, "next_O_Å": 1.95, "between_those_O_Å": 2.77, "nearest_O's_metals": "Ga at 1.95 Å (4 O), Zn at 2.10 Å (4 O), Zn at 2.13 Å (4 O)", "Bader_charge_e": 0.59}]}, "end_over_the_start_eV": {"r²SCAN": 0.29, "HSE06": 0.25, "DD-PBE0": 0.24, "HISS": 0.17, "HSE06, relaxed": 0.22}, "barrier_eV": {"r²SCAN": 0.5, "HSE06": 0.48, "DD-PBE0": 0.49, "HISS": 0.49, "HSE06, relaxed": 0.46}, "barrier's_range_across_methods": {"eV": 0.03, "percent_of_their_mean": 7}, "zero-point_change_eV": -0.14, "other_saddles_that_slow_it": [{"over_r²SCAN's_highest_eV": {"r²SCAN": -0.01, "HSE06": -0.02, "DD-PBE0": -0.03, "HISS": -0.04}, "imaginary_wavenumber_cm⁻¹": 81, "zero-point_change_eV": -0.03, "prefactor_THz": {"100 °C": 24.0, "250 °C": 20.0, "400 °C": 18.0}}], "rates": {"100 °C": {"prefactor_THz": 940.0, "log10_of_the_rate_per_second": {"r²SCAN": 6.8, "HSE06": 7.2, "DD-PBE0": 7.2, "HISS": 7.3, "HSE06, relaxed": 7.4}, "range_in_decades": 0.6, "H's_rate_over_D's": 1.3}, "250 °C": {"prefactor_THz": 320.0, "log10_of_the_rate_per_second": {"r²SCAN": 8.6, "HSE06": 8.8, "DD-PBE0": 8.8, "HISS": 8.9, "HSE06, relaxed": 9.0}, "range_in_decades": 0.4, "H's_rate_over_D's": 1.2}, "400 °C": {"prefactor_THz": 190.0, "log10_of_the_rate_per_second": {"r²SCAN": 9.5, "HSE06": 9.8, "DD-PBE0": 9.8, "HISS": 9.8, "HSE06, relaxed": 9.9}, "range_in_decades": 0.3, "H's_rate_over_D's": 1.2}}, "notes": ["Its rates, and H's over D's (in r²SCAN), count the other saddle given too, while the barrier and the prefactor beside them are those of r²SCAN's highest alone. A height over it is from single points at both saddles, as the search left them, with spin tested only at a narrow gap. Relaxed HSE06 takes HSE06's."]}, {"hop": "the proton moves to another O", "saddles_on_the_way": 2, "at_the_highest": "H turns on its O", "H_moves_Å": [3.16], "film's_change": {"furthest_move": "Zn by 0.71 Å", "move_over_0.5_Å": "1 Zn and 1 O", "bonds_broken": "1 Zn–O", "bonds_made": "1 Zn–O"}, "saddle": {"its_unstable_mode_moves_most": "H", "hydrogen": [{"nearest_O_Å": 0.967, "next_O_Å": 2.38, "between_those_O_Å": 3.22, "nearest_O's_metals": "Ga at 1.87 Å (4 O), Ga at 2.02 Å (5 O)", "Bader_charge_e": 0.56}], "atoms_within_3.5_Å_of_the_moving_H_xyz": "H 0.00 0.00 0.00; O -0.41 -0.29 -0.82; Zn -0.87 1.56 1.40; Ga 1.03 -0.47 -2.01; O -0.26 0.06 2.37; Ga -1.91 -1.48 -0.16; O -0.66 2.41 -0.52; O -2.63 0.26 0.42; O 2.44 -0.88 -0.91; O -0.72 -2.82 -0.85; Zn 1.11 2.63 -1.46; Zn -2.57 1.81 -0.78; O 1.10 1.18 -2.82; In 3.21 0.42 0.48; O 2.34 0.30 2.34; O 2.44 2.31 -0.15; In 1.18 -1.60 2.77", "imaginary_wavenumber_cm⁻¹": 230}, "end": {"hydrogen_is": "a hydroxyl", "hydrogen": [{"nearest_O_Å": 0.966, "next_O_Å": 1.91, "between_those_O_Å": 2.55, "nearest_O's_metals": "Zn at 2.04 Å (5 O), In at 2.13 Å (6 O), Ga at 2.17 Å (5 O)", "Bader_charge_e": 0.57}]}, "end_over_the_start_eV": {"r²SCAN": 0.15, "HSE06": 0.09, "DD-PBE0": 0.07, "HISS": -0.02, "HSE06, relaxed": 0.08}, "barrier_eV": {"r²SCAN": 0.65, "HSE06": 0.65, "DD-PBE0": 0.65, "HISS": 0.64, "HSE06, relaxed": 0.65}, "barrier's_range_across_methods": {"eV": 0.01, "percent_of_their_mean": 1}, "zero-point_change_eV": -0.02, "other_saddles_that_slow_it": [{"over_r²SCAN's_highest_eV": {"r²SCAN": -0.06, "HSE06": -0.11, "DD-PBE0": -0.11, "HISS": -0.1}, "imaginary_wavenumber_cm⁻¹": 124, "zero-point_change_eV": -0.07, "prefactor_THz": {"100 °C": 51.0, "250 °C": 29.0, "400 °C": 21.0}}], "rates": {"100 °C": {"prefactor_THz": 18.0, "log10_of_the_rate_per_second": {"r²SCAN": 4.5, "HSE06": 4.4, "DD-PBE0": 4.4, "HISS": 4.6, "HSE06, relaxed": 4.4}, "range_in_decades": 0.1, "H's_rate_over_D's": 1.3}, "250 °C": {"prefactor_THz": 18.0, "log10_of_the_rate_per_second": {"r²SCAN": 6.9, "HSE06": 6.9, "DD-PBE0": 6.9, "HISS": 7.0, "HSE06, relaxed": 6.9}, "range_in_decades": 0.1, "H's_rate_over_D's": 1.3}, "400 °C": {"prefactor_THz": 18.0, "log10_of_the_rate_per_second": {"r²SCAN": 8.3, "HSE06": 8.3, "DD-PBE0": 8.3, "HISS": 8.4, "HSE06, relaxed": 8.3}, "range_in_decades": 0.1, "H's_rate_over_D's": 1.2}}, "notes": ["Its rates, and H's over D's (in r²SCAN), count the other saddle given too, while the barrier and the prefactor beside them are those of r²SCAN's highest alone. A height over it is from single points at both saddles, as the search left them, with spin tested only at a narrow gap. Relaxed HSE06 takes HSE06's."]}, {"hop": "the proton moves to another O", "saddles_on_the_way": 3, "H_moves_Å": [1.51], "film's_change": {"furthest_move": "Zn by 1.19 Å", "move_over_0.5_Å": "1 Zn and 1 Ga", "bonds_broken": "1 Ga–O and 1 Zn–O", "bonds_made": "1 Ga–O and 1 Zn–O"}, "saddle": {"its_unstable_mode_moves_most": "H", "hydrogen": [{"nearest_O_Å": 1.117, "next_O_Å": 1.34, "between_those_O_Å": 2.43, "nearest_O's_metals": "Ga at 1.85 Å (4 O), Zn at 2.09 Å (4 O)", "Bader_charge_e": 0.61}], "atoms_within_3.5_Å_of_the_moving_H_xyz": "H 0.00 0.00 0.00; O -0.70 -0.69 0.53; O 1.09 0.56 -0.54; Ga 0.75 -1.83 0.70; Ga 0.30 1.16 -2.06; Zn 1.29 1.96 0.79; Zn -2.13 0.75 1.02; O -0.49 1.71 1.78; O 1.22 -2.37 -1.05; O -0.43 -0.48 -2.81; O -1.25 2.14 -1.64; O 2.35 -1.60 1.56", "imaginary_wavenumber_cm⁻¹": 264}, "end": {"hydrogen_is": "a hydroxyl", "hydrogen": [{"nearest_O_Å": 0.985, "next_O_Å": 1.75, "between_those_O_Å": 2.71, "nearest_O's_metals": "Ga at 1.86 Å (4 O), Zn at 2.02 Å (4 O)", "Bader_charge_e": 0.6}]}, "end_over_the_start_eV": {"r²SCAN": 0.27, "HSE06": 0.24, "DD-PBE0": 0.24, "HISS": 0.22, "HSE06, relaxed": 0.24}, "barrier_eV": {"r²SCAN": 0.73, "HSE06": 0.74, "DD-PBE0": 0.75, "HISS": 0.8, "HSE06, relaxed": 0.73}, "barrier's_range_across_methods": {"eV": 0.07, "percent_of_their_mean": 9}, "zero-point_change_eV": -0.12, "other_saddles_that_slow_it": [{"over_r²SCAN's_highest_eV": {"r²SCAN": -0.03, "HSE06": -0.01, "DD-PBE0": 0.0, "HISS": 0.02}, "imaginary_wavenumber_cm⁻¹": 260, "zero-point_change_eV": -0.08, "prefactor_THz": {"100 °C": 860.0, "250 °C": 700.0, "400 °C": 650.0}}], "rates": {"100 °C": {"prefactor_THz": 680.0, "log10_of_the_rate_per_second": {"r²SCAN": 4.9, "HSE06": 4.6, "DD-PBE0": 4.4, "HISS": 3.7, "HSE06, relaxed": 4.7}, "range_in_decades": 1.2, "H's_rate_over_D's": 2.2}, "250 °C": {"prefactor_THz": 280.0, "log10_of_the_rate_per_second": {"r²SCAN": 7.3, "HSE06": 7.2, "DD-PBE0": 7.1, "HISS": 6.6, "HSE06, relaxed": 7.2}, "range_in_decades": 0.8, "H's_rate_over_D's": 1.8}, "400 °C": {"prefactor_THz": 180.0, "log10_of_the_rate_per_second": {"r²SCAN": 8.7, "HSE06": 8.6, "DD-PBE0": 8.5, "HISS": 8.1, "HSE06, relaxed": 8.6}, "range_in_decades": 0.6, "H's_rate_over_D's": 1.6}}, "notes": ["Its rates, and H's over D's (in r²SCAN), count the other saddle given too, while the barrier and the prefactor beside them are those of r²SCAN's highest alone. A height over it is from single points at both saddles, as the search left them, with spin tested only at a narrow gap. Relaxed HSE06 takes HSE06's."]}]}, {"charge": "−1", "start": {"hydrogen_is": "H on metal", "hydrogen": [{"nearest_O_Å": 2.583, "its_metals": "Zn at 1.64 Å (3 O), Zn at 1.79 Å (4 O)", "Bader_charge_e": -0.44}]}, "search": "41 relaxations at neighbouring places, 24 NEBs and 26 saddles", "ionising": "It can give electrons to the conduction band, as it becomes a hydroxyl. In r²SCAN the lowest such way found has its top 1.11 eV over the start. That is only an upper bound, and has no rate, since the band lies well over its true edge at this k-point.", "hops": [{"hop": "H moves among the metals", "saddles_on_the_way": 2, "H_moves_Å": [5.17], "film's_change": {"furthest_move": "O by 1.48 Å", "move_over_0.5_Å": "8 O, 1 Zn and 1 Ga", "bonds_broken": "3 In–O, 1 Ga–O and 3 Zn–O", "bonds_made": "1 In–O, 2 Ga–O and 2 Zn–O"}, "saddle": {"its_unstable_mode_moves_most": "H", "hydrogen": [{"nearest_O_Å": 2.425, "its_metals": "Ga at 1.78 Å (4 O)", "Bader_charge_e": -0.51}], "atoms_within_3.5_Å_of_the_moving_H_xyz": "H 0.00 0.00 0.00; Ga 0.41 1.50 -0.87; Zn 2.13 -0.54 0.75; O 0.32 0.34 -2.38; O 1.97 1.53 0.15; O -1.01 2.46 -0.24; O -2.30 -1.38 -0.34; In -1.51 -0.64 -2.15; Zn 1.50 -1.21 -2.11; In -2.63 1.26 0.17; O 1.51 0.15 2.55; O -2.11 0.52 2.01; O 2.20 -1.99 -0.51; O -0.49 -2.75 1.61; Ga 1.78 1.88 2.02; In -2.13 -1.55 1.98; O -0.15 -2.50 -2.18; In -1.05 -3.24 -0.36", "imaginary_wavenumber_cm⁻¹": 139}, "end": {"hydrogen_is": "H on metal", "hydrogen": [{"nearest_O_Å": 2.325, "its_metals": "In at 1.79 Å (4 O), In at 1.90 Å (4 O)", "Bader_charge_e": -0.44}]}, "end_over_the_start_eV": {"r²SCAN": 0.33, "HSE06": 0.21, "DD-PBE0": 0.19, "HISS": 0.15}, "barrier_eV": {"r²SCAN": 0.89, "HSE06": 0.91, "DD-PBE0": 0.91, "HISS": 0.99}, "barrier's_range_across_methods": {"eV": 0.11, "percent_of_their_mean": 12}, "zero-point_change_eV": -0.03, "rates": {"100 °C": {"prefactor_THz": 1.4, "log10_of_the_rate_per_second": {"r²SCAN": 0.2, "HSE06": -0.1, "DD-PBE0": -0.1, "HISS": -1.3}, "range_in_decades": 1.5, "H's_rate_over_D's": 1.3}, "250 °C": {"prefactor_THz": 1.1, "log10_of_the_rate_per_second": {"r²SCAN": 3.5, "HSE06": 3.3, "DD-PBE0": 3.3, "HISS": 2.5}, "range_in_decades": 1.0, "H's_rate_over_D's": 1.2}, "400 °C": {"prefactor_THz": 0.99, "log10_of_the_rate_per_second": {"r²SCAN": 5.4, "HSE06": 5.2, "DD-PBE0": 5.2, "HISS": 4.6}, "range_in_decades": 0.8, "H's_rate_over_D's": 1.1}}}, {"hop": "H moves among the metals", "saddles_on_the_way": 2, "H_moves_Å": [2.95], "film's_change": {"furthest_move": "O by 1.70 Å", "move_over_0.5_Å": "7 O, 1 Ga and 2 Zn", "bonds_broken": "2 In–O, 1 Ga–O and 3 Zn–O", "bonds_made": "1 In–O, 1 Ga–O and 4 Zn–O"}, "saddle": {"its_unstable_mode_moves_most": "H", "hydrogen": [{"nearest_O_Å": 2.334, "its_metals": "Zn at 1.62 Å (3 O), Zn at 1.78 Å (4 O)", "Bader_charge_e": -0.45}], "atoms_within_3.5_Å_of_the_moving_H_xyz": "H 0.00 0.00 0.00; Zn 0.76 -0.86 1.15; Zn -0.08 -1.08 -1.41; O -1.36 0.48 -1.84; O 0.16 2.30 0.48; Ga -1.16 1.95 -0.73; O 0.62 -2.45 -0.06; O -0.01 0.09 2.79; Ga 0.13 1.84 2.31; O 2.67 -0.53 1.39; O 1.13 -0.22 -2.85; Zn 2.79 -0.02 -1.68; O 2.96 1.57 -0.51; Zn 1.48 2.89 -1.07; O -1.72 -2.38 -1.85", "imaginary_wavenumber_cm⁻¹": 197}, "end": {"hydrogen_is": "H on metal", "hydrogen": [{"nearest_O_Å": 2.432, "its_metals": "Zn at 1.70 Å (3 O), Zn at 1.79 Å (4 O), Zn at 1.85 Å (4 O)", "Bader_charge_e": -0.45}]}, "end_over_the_start_eV": {"r²SCAN": 0.66, "HSE06": 0.66, "DD-PBE0": 0.66, "HISS": 0.71}, "barrier_eV": {"r²SCAN": 0.89, "HSE06": 0.88, "DD-PBE0": 0.87, "HISS": 0.86}, "barrier's_range_across_methods": {"eV": 0.03, "percent_of_their_mean": 4}, "zero-point_change_eV": 0.0, "rates": {"100 °C": {"prefactor_THz": 6.1, "log10_of_the_rate_per_second": {"r²SCAN": 0.7, "HSE06": 0.9, "DD-PBE0": 1.1, "HISS": 1.2}, "range_in_decades": 0.4, "H's_rate_over_D's": 1.1}, "250 °C": {"prefactor_THz": 7.2, "log10_of_the_rate_per_second": {"r²SCAN": 4.3, "HSE06": 4.3, "DD-PBE0": 4.5, "HISS": 4.6}, "range_in_decades": 0.3, "H's_rate_over_D's": 1.1}, "400 °C": {"prefactor_THz": 7.8, "log10_of_the_rate_per_second": {"r²SCAN": 6.2, "HSE06": 6.3, "DD-PBE0": 6.4, "HISS": 6.4}, "range_in_decades": 0.2, "H's_rate_over_D's": 1.2}}}], "notes": ["At the start, relaxing in HSE06 led to another structure, with a move of 0.9 Å, so that has no value."]}], "note_on_the_runs": "A run of rough relaxations has up to four, with the time of all and the steps of the longest.", "run_times": ["rough r²SCAN relaxations of a search, in our DFT code, 16 runs (169 atoms): 149 to 664 s each on 8 vCPUs (AMD EPYC).", "rough r²SCAN bands, with their saddles and descents, in our DFT code, 65 runs (169 atoms): 127 to 2,077 s each on 8 vCPUs (AMD EPYC, Intel Xeon).", "r²SCAN saddle search and single point, in our DFT code, 6 runs (169 atoms): 274 to 970 s each on 8 vCPUs (AMD EPYC, Intel Xeon).", "single points in HSE06, DD-PBE0, HISS, with the search for lower states, in our DFT code, 10 runs (169 atoms): 38 to 53 s each on one H200.", "HSE06 saddle search and single point, in our DFT code, 5 runs (169 atoms): 26 to 36 s each on one H200.", "r²SCAN relaxation and single point, in our DFT code, 5 runs (169 atoms): 231 to 303 s each on 8 vCPUs (AMD EPYC).", "HSE06 relaxation and single point, in our DFT code, 5 runs (169 atoms): 22 to 31 s each on one H200.", "the whole cell's rough r²SCAN force constants, by finite differences, in our DFT code, 7 runs (169 atoms): 171 to 220 s each on one H200.", "the whole cell's rough r²SCAN force constants, by finite differences, in our DFT code, 3 runs (169 atoms): 223 to 236 s each on one H100.", "single points in r²SCAN, HSE06, DD-PBE0, HISS, with the search for lower states, in our DFT code, 6 runs (169 atoms): 41 to 70 s each on one H100."]}